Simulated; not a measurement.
{"formula": "Gd0.75Y0.25VO4", "space_group": "I4_1/amd", "property": "random alloy", "of": {"alloy": "Gd1-xYxVO4", "x": 0.25}, "method": {"name": "r²SCAN on a special quasirandom cell of 96 atoms, at 0 K and without the entropy of mixing; the gap is HSE06's without spin–orbit coupling, from that cell's highest filled level to its lowest empty one", "program": "The DFT code, and icet 4.0 for the arrangement", "known_error": "In our tests on 35 oxides of early transition metals to which it gave over 4 eV, HSE06's gap was always wider than the measured one, mostly an edge of absorption, by 1.0 eV on average."}, "notes": ["The gap is that of one small arrangement, whose outermost levels may lie on a few atoms, so it can differ in a larger cell.", "In our tests two codes' mixing energies differed by up to 1.3 meV per atom, which here would be 0.04 eV in the interaction parameter.", "r²SCAN can choose the wrong magnetic order for an end member, or give one to a crystal that really has none.", "The cell holds only 4 Y atoms, so it is a rough stand-in for a random alloy.", "The distances are means over each shared site's 8 nearest atoms.", "The formation energy is relative to ferromagnetic hcp Gd, hcp Y (ferromagnetic in r²SCAN, unlike the real metal; the moments lower that metal by about 40 meV per Y atom), bcc V and O₂ molecules."], "values": {"band_gap_eV": 4.52, "mixing_energy_meV_per_atom": 0.4, "interaction_parameter_eV_per_shared_site": 0.014, "formation_energy_eV_per_atom": -3.261, "net_spin_moment_μB_per_atom": 0.0, "mean_sizes_of_spin_moments_in_atomic_spheres_μB": {"Gd": 6.88}, "density_g_per_cm3": 5.18, "volume_Å3_per_atom": 13.64, "volume_above_vegards_law_percent": 0.0, "mean_nearest_neighbour_distances_Å": {"Gd–O": 2.4, "Y–O": 2.38}}, "structure": {"origin_choice": 2, "cell": {"a": 7.193, "c": 6.327}, "sites": [[{"Gd": 0.75, "Y": 0.25}, "4a", 0, 0.75, 0.125], ["V", "4b", 0, 0.25, 0.375], ["O", "16h", 0, 0.0672, 0.2028]], "relaxed_in": "r²SCAN", "starting_structure": "one between the relaxed GdVO4 and YVO4, both begun in the structure of GdVO4, which is a measured one from the Crystallography Open Database"}, "ground_state": {"method": "r²SCAN", "program": "dft", "energy_above_hull_meV_per_atom": 0}, "notes_on_the_results": {"notes": ["The cell's spins were started in the antiferromagnetic order that was found for GdVO4. No other start was tried, so a lower state may exist, and a real alloy's spins may be disordered. The mixing energy is taken from each end member's own lowest state, which for YVO4 has no moments.", "The structure is the supercell's average, in GdVO4's symmetry, and the atoms lie up to 0.03 Å from its sites. A learned potential took the relaxation's first steps, and DFT finished it.", "Another structure of this formula, one from the Materials Project in space group C222, is level with the crystal, and has nearly the same volume."]}, "run_times": {"this_property": ["r²SCAN single point, 10 runs (spin-polarised): from 5 s (12 atoms, 4×4×4 k-mesh) to 24 s (12 atoms, 6×6×6 k-mesh) on 4 vCPUs, summing to 2.2 min.", "r²SCAN relaxation, 2 runs (12 atoms, spin-polarised, 6 steps): 19 s (4×4×4 k-mesh) and 19 s (32 k-points) on 4 vCPUs (Intel Xeon).", "r²SCAN single point with band energies (12 atoms, 6×6×6 k-mesh, bands at 60 k-points, spin-polarised): 14 s on 16 vCPUs (AMD EPYC).", "r²SCAN single point with band energies (12 atoms, 6×6×6 k-mesh, bands at 4 k-points, spin-polarised): 25 s on 4 vCPUs (Intel Xeon 6975P-C).", "The learned potential PET-OMat, first guess at the structure, which DFT may not use (12 atoms): 8 s on 4 vCPUs (AMD EPYC).", "r²SCAN single point, 2 runs (12 atoms): 10 s (256 k-points) and 11 s (4×4×4 k-mesh, spin-polarised) on 4 vCPUs (Intel Xeon).", "r²SCAN single point (96 atoms, 36 k-points, spin-polarised): 6.1 min on 16 vCPUs (Intel Xeon).", "r²SCAN relaxation (12 atoms, 4×4×4 k-mesh, 6 steps): 11 s on 4 vCPUs (Intel Xeon).", "r²SCAN relaxation (96 atoms, 8 k-points, spin-polarised, 5 steps): 2.4 min on 16 vCPUs (Intel Xeon).", "r²SCAN single point with band energies, 3 runs (12 atoms, 4×4×4 k-mesh): from 8 s (bands at 9 k-points) to 14 s (bands at 60 k-points) on 4 vCPUs (Intel Xeon), summing to 30 s.", "r²SCAN single point with band energies, 2 runs (96 atoms, 36 k-points, spin-polarised): 8.5 min (bands at 36 k-points) and 8.5 min (bands at 26 k-points) on 16 vCPUs (Intel Xeon).", "The learned potential PET-OMat, relaxations of the shaken end members, with the choice of their supercell (96 atoms): 37 s on 4 vCPUs (AMD EPYC).", "icet and the learned potential PET-OMat, search for a special quasirandom structure, and its relaxation to start DFT from (96 atoms): 31 s on 4 vCPUs (AMD EPYC).", "HSE06 single point with band energies (96 atoms, 8 k-points, bands at 1 k-point, spin-polarised): 11 min on 32 vCPUs (Intel Xeon).", "Together these used 13 vCPU-hours.", "Its runs, timed or not, include those on its pure end members."]}}